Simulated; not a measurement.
{"formula": "LaRhAg", "space_group": "Pmma", "property": "Bader charges", "method": {"name": "r²SCAN, with Bader's analysis of the density", "program": "our DFT code", "known_error": "In our tests on over 100 crystals, our DFT code's and VASP's mean charges of an element differed by 0.01 e in the median, and by about 0.3 e at most, in perchlorates, where our DFT code's match a calculation with all the electrons."}, "notes": ["A Bader charge is not an oxidation state: in a salt it's usually smaller, and in an alloy it also counts how the atoms share the space.", "Our own script averages the atoms' charges, and gives any maximum of the density on a bond between two like atoms of a non-metal or metalloid to those atoms.", "Electrons between the atoms, as in an electride, count as an atom's unless the density has a maximum there."], "structure": {"cell": {"a": 4.201, "b": 3.86, "c": 8.73}, "sites": [["La", "2e", 0.25, 0, 0.1986], ["Rh", "2f", 0.25, 0.5, 0.9074], ["Ag", "2f", 0.25, 0.5, 0.5968]], "relaxed_in": "r²SCAN", "starting_structure": "a calculated one from the Alexandria database"}, "values": {"mean_charges_e": {"La": 1.48, "Rh": -1.01, "Ag": -0.48}, "mean_basin_volumes_Å3": {"La": 22.2, "Rh": 22.0, "Ag": 26.6}}, "ground_state": {"method": "r²SCAN", "program": "our DFT code", "energy_above_hull_meV_per_atom": 93, "magnetic_order": "none"}, "run_times": {"this_property": ["Our DFT code, r²SCAN single point with Bader charges (6 atoms, 576 k-points): 65 s on 4 vCPUs (Intel Xeon)."]}}